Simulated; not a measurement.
{"formula": "WS2", "space_group": "P6_3/mmc", "property": "a dopant's or impurity's charge states, levels and formation energy", "of": {"defect": "Ag on W's site"}, "series": ["Guests on W's site in WS2 (P6_3/mmc)", "Ag on W's site in different crystals"], "results": {"r²SCAN+rVV10": {"method": {"name": "r²SCAN+rVV10 supercell at one k-point, searched from several starting structures in PBEsol, corrected for its size, and set against HSE06's band edges, with the energies of the states that are stable or nearly so from a larger supercell of 114 atoms at four k-points", "program": "VASP 6.6.1 for the supercells and the alignment of the band edges, and our DFT code for the host's permittivities, gap in HSE06 and competing phases, with our own scripts for the search, the relaxations and the size correction", "known_error": "As it's run here, against 33 measured levels of 4d and 5d metals on a site (21 in Si or Ge), this method was 0.18 eV off on average, or 14% of the gap (35% at worst), and mostly too high, where guessing mid-gap is 26% off. Any that it didn't find in the gap (5) count as at its edge. That passed our mark. The tests of the method as it's run here weren't blind: the calculation, and our rules for which values count, were refined after results on those cases had been seen, though nothing was fitted to them. Formation energies were checked only for 8 interstitial 3d metals in Si, and were 0.43 eV (16%) from measured ones on average, and mostly too low.", "formation_energies": "They are VASP's, all lowered by 0.02 eV, which is our DFT code's difference from it on single points at a charge of −1, each with its own elements. That is because VASP's PAW files here are lighter."}, "values": {"host_band_gap_in_HSE06_eV": 1.58, "transition_levels": [{"charges": "+1/0", "above_valence_band_eV": 0.22, "below_conduction_band_eV": 1.36}, {"charges": "0/-1", "above_valence_band_eV": 0.53, "below_conduction_band_eV": 1.05}, {"charges": "-1/-2", "above_valence_band_eV": 1.09, "below_conduction_band_eV": 0.49}], "formation_energy_with_fermi_level_at_valence_band_top_eV": {"+1": 3.98, "0": 4.2, "-1": 4.73, "-2": 5.82, "-3": 7.42, "-4": 9.86}, "formation_energy_with_fermi_level_in_mid_gap_eV": 3.94, "growth_for_these_energies": {"favours_the_defect": "most", "chemical_potentials_from_elements_at_0_K_eV": {"Ag": -0.12, "W": -2.59}, "in_equilibrium_with": ["solid AgS₂ (structure by analogy)"]}, "unpaired_electrons": {"+1": null, "0": null, "-1": null, "-2": 1}, "capture_of_a_carrier": {"check_of_the_relaxation_energy": {"method": "r²SCAN+rVV10 in VASP, on its own structures, corrected for each cell's size", "in_the_first_supercell_at_one_k_point_eV": 0.04, "in_114_atoms_with_four_k_points_eV": 0.03}, "charge_before": -2, "captures": "hole", "zero_phonon_line_eV": 1.09, "relaxation_energy_eV": 0.04, "mean_phonon_energy_meV": null, "huang_rhys_factor": null, "classical_barrier_to_nonradiative_capture_eV": null, "emission_peak_if_radiative_eV": 1.05, "emission_width_at_300_K_eV": 0.11}}, "bader_charges": {"method": "Bader's partition of r²SCAN+rVV10's density in our DFT code, on VASP's structures and spins, in units of e. They are usually much smaller than formal charges.", "by_the_cell's_charge": {"+1": {"guest": 0.45, "atom_that_it_replaces": 1.46, "nearest_neighbours": [{"element": "S", "count": 6, "mean_charge": -0.63, "in_the_perfect_crystal": -0.73}]}, "0": {"guest": 0.49, "atom_that_it_replaces": 1.46, "nearest_neighbours": [{"element": "S", "count": 6, "mean_charge": -0.65, "in_the_perfect_crystal": -0.73}]}, "−1": {"guest": 0.42, "atom_that_it_replaces": 1.46, "nearest_neighbours": [{"element": "S", "count": 6, "mean_charge": -0.71, "in_the_perfect_crystal": -0.73}]}, "−2": {"guest": 0.41, "atom_that_it_replaces": 1.46, "nearest_neighbours": [{"element": "W", "count": 2, "mean_charge": 1.5, "in_the_perfect_crystal": 1.46}, {"element": "S", "count": 6, "mean_charge": -0.75, "in_the_perfect_crystal": -0.73}]}}}, "second_code": {"method": "Our DFT code repeated the stable states in r²SCAN+rVV10 as single points on VASP's structures and spins, with its own PAW files and its own energies of the elements. It then searched each for a lower electronic state, with the spin free and the atoms held. The structures, the band edges, any change in a larger supercell and any hydrogen-like estimate are taken from the first calculation, so those aren't checked.", "levels_above_valence_band": {"(+1/0)": {"VASP_eV": 0.22, "dft_eV": 0.23, "difference_as_percent_of_the_gap": 0.8}, "(0/−1)": {"VASP_eV": 0.53, "dft_eV": 0.5, "difference_as_percent_of_the_gap": -1.8}, "(−1/−2)": {"VASP_eV": 1.09, "dft_eV": 1.08, "difference_as_percent_of_the_gap": -1.0}}, "formation_energy_from_the_elements_in_mid_gap": {"VASP_eV": 6.43, "dft_eV": 6.41, "difference_as_percent": -0.4}, "search_by_charge": {"+1": "It found no state more than 0.05 eV lower.", "0": "It found no state more than 0.05 eV lower.", "−1": "It found no state more than 0.05 eV lower.", "−2": "It found no state more than 0.05 eV lower."}}, "g0w0": {"method": "Our DFT code ran G₀W₀ from r²SCAN, without spin–orbit coupling, on the host's own cell, with a k-mesh of 5×5×2, and on the defect's closed shells, with the supercell's 54 sites and one k-point. A closed shell's quasiparticle gives the level with the atoms held, and our own code corrects that for the cell's size, taking its charge as a point. It also adds the change that treating the layers as dielectric slabs makes to r²SCAN+rVV10's level in that cell. VASP's energy of the relaxation that follows is added where an electron leaves, and subtracted where one arrives. A level that takes several electrons at once is the mean of its steps. These levels weren't converged in the cell's size or checked against measurements, and a d or f level can depend strongly on the functional from which G₀W₀ starts.", "host's_gap_eV": 1.58, "levels": {"(−1/−2)": {"r²SCAN+rVV10's_level_as_percent_of_HSE06's_gap": 69, "G₀W₀'s_level_above_its_valence_band_eV": 1.06, "as_percent_of_its_gap": 67, "steps": [{"from_charge": -1, "to_charge": -2, "G₀W₀'s_level_with_the_atoms_held_eV": 1.26, "r²SCAN+rVV10's_relaxation_energy_eV": 0.09, "change_in_a_larger_supercell_eV": -0.11}]}}}}, "HSE06": {"method": {"name": "HSE06 supercell at one k-point, with the atoms relaxed from where r²SCAN+rVV10 left them after a search in PBEsol, and corrected for its size, with r²SCAN+rVV10's changes of energy in a larger supercell of 114 atoms at four k-points", "program": "Our DFT code, after the semilocal runs in VASP 6.6.1, with our own scripts for the search, the relaxations and the size correction", "known_error": "As it's run here, against 33 measured levels of 4d and 5d metals on a site (21 in Si or Ge), this method was 0.12 eV off on average, or 10% of the gap (32% at worst), and mostly too high, where guessing mid-gap is 26% off. Any that it didn't find in the gap (6) count as at its edge. That passed our mark. The tests of the method as it's run here weren't blind: the calculation, and our rules for which values count, were refined after results on those cases had been seen, though nothing was fitted to them."}, "values": {"host_band_gap_eV": 1.59, "stable_charges": [1, 0, -1, -2, -3], "transition_levels": [{"charges": "+1/0", "above_valence_band_eV": 0.12, "below_conduction_band_eV": 1.47}, {"charges": "0/-1", "above_valence_band_eV": 0.39, "below_conduction_band_eV": 1.2}, {"charges": "-1/-2", "above_valence_band_eV": 0.98, "below_conduction_band_eV": 0.61}, {"charges": "-2/-3", "above_valence_band_eV": 1.54, "below_conduction_band_eV": 0.05}], "capture_of_a_carrier": {"check_of_the_relaxation_energy": {"method": "r²SCAN+rVV10 in VASP, on its own structures, corrected for each cell's size", "in_the_first_supercell_at_one_k_point_eV": 0.04, "in_114_atoms_with_four_k_points_eV": 0.03}, "charge_before": -2, "captures": "hole", "zero_phonon_line_eV": 0.98, "relaxation_energy_eV": 0.04, "mean_phonon_energy_meV": null, "huang_rhys_factor": null, "classical_barrier_to_nonradiative_capture_eV": null, "emission_peak_if_radiative_eV": 0.93, "emission_width_at_300_K_eV": 0.11}}}, "DD-RSH-CAM": {"method": {"name": "DD-RSH-CAM supercell at one k-point, with the atoms relaxed from where r²SCAN+rVV10 left them after a search in PBEsol, and corrected for its size, with r²SCAN+rVV10's changes of energy in a larger supercell of 114 atoms at four k-points", "program": "Our DFT code, after the semilocal runs in VASP 6.6.1, with our own scripts for the search, the relaxations and the size correction", "known_error": "As it's run here, against 31 measured levels of 4d and 5d metals on a site (21 in Si or Ge), this method was 0.17 eV off on average, or 13% of the gap (32% at worst), and mostly too high, where guessing mid-gap is 25% off. Any that it didn't find in the gap (6) count as at its edge. That passed our mark. It gave no value for 2 more. The tests of the method as it's run here weren't blind: the calculation, and our rules for which values count, were refined after results on those cases had been seen, though nothing was fitted to them."}, "values": {"host_band_gap_eV": 1.62, "stable_charges": [1, 0, -1, -2, -3], "transition_levels": [{"charges": "+1/0", "above_valence_band_eV": 0.15, "below_conduction_band_eV": 1.47}, {"charges": "0/-1", "above_valence_band_eV": 0.44, "below_conduction_band_eV": 1.18}, {"charges": "-1/-2", "above_valence_band_eV": 0.99, "below_conduction_band_eV": 0.63}, {"charges": "-2/-3", "above_valence_band_eV": 1.55, "below_conduction_band_eV": 0.07}], "capture_of_a_carrier": {"check_of_the_relaxation_energy": {"method": "r²SCAN+rVV10 in VASP, on its own structures, corrected for each cell's size", "in_the_first_supercell_at_one_k_point_eV": 0.04, "in_114_atoms_with_four_k_points_eV": 0.03}, "charge_before": -2, "captures": "hole", "zero_phonon_line_eV": 0.99, "relaxation_energy_eV": 0.03, "mean_phonon_energy_meV": null, "huang_rhys_factor": null, "classical_barrier_to_nonradiative_capture_eV": null, "emission_peak_if_radiative_eV": 0.96, "emission_width_at_300_K_eV": 0.1}}}}, "formation_energy_from_the_elements_in_mid_gap": {"about": "The guest comes from its element at 0 K, and any atom that it replaces returns to its own, so no compound limits their chemical potentials. The Fermi level is in the middle of HSE06's gap, and each method has its own lowest charge there. The elements have r²SCAN's structures and magnetic orders in each method, but for weak moments and moves worth under 0.05 eV, and any change that r²SCAN found in a larger supercell is added in each. Unless it's noted otherwise, the r²SCAN and rev-vdW-DF2 values are VASP's, shifted by our DFT code's difference from it on single points in r²SCAN. The HSE06 value comes from the same code and supercells as its levels, with no dispersion forces. The rev-vdW-DF2 value comes from single points in VASP on r²SCAN's structures and spins, at each charge within 0.5 eV of the lowest in r²SCAN. HSE06's and rev-vdW-DF2's formation energies haven't been checked against measurements. HSE06's value rests on elemental W, and a hybrid is poorly suited to a metal with partly filled d bands.", "r²SCAN+rVV10": {"program": "VASP, shifted towards our DFT code", "charge": -1, "energy_eV": 6.41}, "HSE06": {"program": "our DFT code", "charge": -1, "energy_eV": 6.79, "by_charge_with_fermi_level_at_valence_band_top_eV": {"+1": 7.07, "0": 7.19, "−1": 7.58, "−2": 8.56, "−3": 10.09}}, "rev-vdW-DF2": {"program": "VASP, shifted towards our DFT code", "charge": -1, "energy_eV": 6.14}, "agreement": {"on_the_sign": "they agree", "spread_eV": 0.65, "spread_as_percent_of_the_mean_size": 10}}, "explaining_quantities": {"about": "These are for the first supercell, and the charges that came out stable, except those whose energy is only an estimate. Each functional relaxes from the last one's structure, and stops once it's predicted to gain under 8 meV more (16 in r²SCAN, after its first step), so distances may be a few hundredths of an Å off its own minimum, or still the last one's. One k-point can split bonds that should be equal, by as much as 6% for a soft centre in a narrow gap, and so a splitting of that size doesn't show a real distortion. A guest's move off its site may be false too. Orbitals are Kohn–Sham ones at the supercell's one k-point, which misses the band edges, and count from that functional's own valence-band top with no correction for the cell's charge, so they aren't transition levels. The nearest atoms needn't all be bonded.", "host_band_edges_on_r²SCAN+rVV10's_structure_with_the_mean_potentials_aligned": {"r²SCAN+rVV10": {"valence_band_top_eV": 0.0, "conduction_band_bottom_eV": 1.15}, "HSE06": {"valence_band_top_eV": -0.25, "conduction_band_bottom_eV": 1.33}}, "host_static_permittivity_in_r²SCAN_principal_values": [5.4, 13.3, 13.3], "r²SCAN+rVV10": {"moments_and_shares": "within VASP's atomic spheres", "nearest_atoms_of_the_replaced_atom_Å": {"S": [2.4, 2.4, 2.41, 2.41, 2.41, 2.41]}, "by_charge": {"+1": {"is_settled": false, "nearest_atoms_Å": {"S": [2.39, 2.42, 2.42, 2.78, 2.8, 2.8]}, "guest_off_its_site_Å": 0.36, "largest_move_of_a_host_atom_Å": 0.25, "the_cell's_moment_μB": 0, "highest_filled_orbital": {"eV": -0.43, "percent_on_the_guest": 2}, "lowest_empty_orbital": {"eV": -0.13, "percent_on_the_guest": 8}}, "0": {"is_settled": false, "no_atom_moved_in_this_functional": true, "nearest_atoms_Å": {"S": [2.46, 2.46, 2.54, 2.56, 2.65, 2.67], "W": [3.06]}, "guest_off_its_site_Å": 0.15, "largest_move_of_a_host_atom_Å": 0.17, "the_cell's_moment_μB": 3, "moment_on_the_guest_μB": 0.27, "highest_filled_orbital": {"eV": -0.09, "percent_on_the_guest": 8}, "lowest_empty_orbital": {"eV": 0.27, "percent_on_the_guest": 8}}, "-1": {"is_settled": false, "no_atom_moved_in_this_functional": true, "nearest_atoms_Å": {"S": [2.43, 2.47, 2.48, 2.64, 2.65, 2.89], "W": [2.97, 2.97]}, "guest_off_its_site_Å": 0.35, "largest_move_of_a_host_atom_Å": 0.32, "the_cell's_moment_μB": 0, "highest_filled_orbital": {"eV": 0.24, "percent_on_the_guest": 13}, "lowest_empty_orbital": {"eV": 0.75, "percent_on_the_guest": 10}}, "-2": {"no_atom_moved_in_this_functional": true, "nearest_atoms_Å": {"S": [2.52, 2.53, 2.55, 2.56, 2.66, 2.69], "W": [2.93, 2.98]}, "guest_off_its_site_Å": 0.28, "largest_move_of_a_host_atom_Å": 0.27, "the_cell's_moment_μB": 1, "moment_on_the_guest_μB": 0.07, "highest_filled_orbital": {"eV": 0.86, "percent_on_the_guest": 10}, "lowest_empty_orbital": {"eV": 1.15, "percent_on_the_guest": 10}}}}, "HSE06": {"moments_and_shares": "Hirshfeld's and Voronoi's, in our DFT code", "nearest_atoms_of_the_replaced_atom_Å": {"S": [2.39, 2.39, 2.4, 2.4, 2.4, 2.4]}, "by_charge": {"+1": {"nearest_atoms_Å": {"S": [2.39, 2.42, 2.43, 2.78, 2.79, 2.81]}, "guest_off_its_site_Å": 0.36, "largest_move_of_a_host_atom_Å": 0.26, "the_cell's_moment_μB": 0, "highest_filled_orbital": {"eV": -0.46, "percent_on_the_guest": 1}, "lowest_empty_orbital": {"eV": 0.08, "percent_on_the_guest": 6}}, "0": {"nearest_atoms_Å": {"S": [2.46, 2.46, 2.54, 2.55, 2.65, 2.67], "W": [3.07]}, "guest_off_its_site_Å": 0.15, "largest_move_of_a_host_atom_Å": 0.17, "the_cell's_moment_μB": 3, "moment_on_the_guest_μB": 0.32, "highest_filled_orbital": {"eV": -0.19, "percent_on_the_guest": 6}, "lowest_empty_orbital": {"eV": 0.61, "percent_on_the_guest": 6}}, "-1": {"nearest_atoms_Å": {"S": [2.44, 2.47, 2.47, 2.64, 2.64, 2.89], "W": [2.98, 2.98]}, "guest_off_its_site_Å": 0.35, "largest_move_of_a_host_atom_Å": 0.32, "the_cell's_moment_μB": 0, "highest_filled_orbital": {"eV": 0.21, "percent_on_the_guest": 5}, "lowest_empty_orbital": {"eV": 1.15, "percent_on_the_guest": 8}}, "-2": {"nearest_atoms_Å": {"S": [2.52, 2.53, 2.55, 2.56, 2.67, 2.7], "W": [2.95, 2.99]}, "guest_off_its_site_Å": 0.28, "largest_move_of_a_host_atom_Å": 0.28, "the_cell's_moment_μB": 1, "moment_on_the_guest_μB": 0.08, "highest_filled_orbital": {"eV": 0.88, "percent_on_the_guest": 8}, "lowest_empty_orbital": {"eV": 1.63, "percent_on_the_guest": 6}}, "-3": {"nearest_atoms_Å": {"S": [2.5, 2.51, 2.53, 2.54, 2.74, 2.74], "W": [2.92, 2.94]}, "guest_off_its_site_Å": 0.32, "largest_move_of_a_host_atom_Å": 0.25, "the_cell's_moment_μB": 0, "highest_filled_orbital": {"eV": 1.31, "percent_on_the_guest": 8}, "lowest_empty_orbital": {"eV": 1.82, "percent_on_the_guest": 1}}}}, "DD-RSH-CAM": {"moments_and_shares": "Hirshfeld's and Voronoi's, in our DFT code", "nearest_atoms_of_the_replaced_atom_Å": {"S": [2.39, 2.39, 2.4, 2.4, 2.4, 2.4]}, "by_charge": {"+1": {"nearest_atoms_Å": {"S": [2.4, 2.43, 2.43, 2.78, 2.8, 2.81]}, "guest_off_its_site_Å": 0.36, "largest_move_of_a_host_atom_Å": 0.27, "the_cell's_moment_μB": 0, "highest_filled_orbital": {"eV": -0.45, "percent_on_the_guest": 1}, "lowest_empty_orbital": {"eV": 0.18, "percent_on_the_guest": 6}}, "0": {"nearest_atoms_Å": {"S": [2.46, 2.46, 2.54, 2.56, 2.65, 2.67], "W": [3.07]}, "guest_off_its_site_Å": 0.15, "largest_move_of_a_host_atom_Å": 0.18, "the_cell's_moment_μB": 3, "moment_on_the_guest_μB": 0.3, "highest_filled_orbital": {"eV": -0.18, "percent_on_the_guest": 5}, "lowest_empty_orbital": {"eV": 0.68, "percent_on_the_guest": 6}}, "-1": {"nearest_atoms_Å": {"S": [2.45, 2.48, 2.48, 2.64, 2.65, 2.88], "W": [2.98, 2.98]}, "guest_off_its_site_Å": 0.35, "largest_move_of_a_host_atom_Å": 0.33, "the_cell's_moment_μB": 0, "highest_filled_orbital": {"eV": 0.22, "percent_on_the_guest": 4}, "lowest_empty_orbital": {"eV": 1.18, "percent_on_the_guest": 8}}, "-2": {"nearest_atoms_Å": {"S": [2.53, 2.54, 2.56, 2.57, 2.67, 2.7], "W": [2.95, 2.99]}, "guest_off_its_site_Å": 0.27, "largest_move_of_a_host_atom_Å": 0.28, "the_cell's_moment_μB": 1, "moment_on_the_guest_μB": 0.07, "highest_filled_orbital": {"eV": 0.86, "percent_on_the_guest": 7}, "lowest_empty_orbital": {"eV": 1.65, "percent_on_the_guest": 7}}, "-3": {"nearest_atoms_Å": {"S": [2.51, 2.51, 2.53, 2.54, 2.74, 2.74], "W": [2.92, 2.95]}, "guest_off_its_site_Å": 0.31, "largest_move_of_a_host_atom_Å": 0.26, "the_cell's_moment_μB": 0, "highest_filled_orbital": {"eV": 1.25, "percent_on_the_guest": 7}, "lowest_empty_orbital": {"eV": 1.87, "percent_on_the_guest": 2}}}}}, "structure": {"host": {"relaxed_in": "r²SCAN+rVV10", "relaxed_by": "our DFT code", "cell": {"a": 3.17, "c": 12.494}, "sites": [["W", "2c", "1/3", "2/3", 0.25], ["S", "4f", "1/3", "2/3", 0.6249]], "starting_structure": "a measured one from the Crystallography Open Database"}, "defect_in_r²SCAN+rVV10": {"supercell_vectors_Å": [[9.511, 0.0, 0.0], [4.756, 8.237, 0.0], [0.0, 0.0, 12.494]], "the_16_nearest_atoms_from_the_guest_by_charge_Å": {"+1, not settled": [["S", -1.77, -1.02, -1.24], ["S", -0.03, 2.06, -1.26], ["S", 1.77, -1.06, -1.27], ["S", 1.65, -1.01, 1.99], ["S", -0.04, 1.95, 2.0], ["S", -1.69, -0.98, 2.01], ["W", 3.15, -0.06, 0.39], ["W", 1.53, 2.76, 0.4], ["W", -3.2, -0.06, 0.44], ["W", -1.65, -2.75, 0.42], ["W", -1.58, 2.79, 0.43], ["W", 1.63, -2.77, 0.43], ["S", 3.14, 1.81, -1.14], ["S", -3.17, 1.81, -1.12], ["S", -0.01, -3.66, -1.12], ["S", 3.12, 1.8, 1.94]], "0, not settled": [["S", -1.65, -0.84, 1.62], ["S", -1.66, -0.85, -1.61], ["S", 1.78, -0.86, -1.59], ["S", 1.79, -0.87, 1.62], ["S", 0.05, 2.12, -1.58], ["S", 0.05, 2.13, 1.62], ["W", -1.57, -2.63, 0.01], ["W", 1.7, -2.64, 0.01], ["W", -3.15, 0.12, 0.01], ["W", 3.25, 0.11, 0.01], ["W", -1.52, 2.95, 0.02], ["W", 1.62, 2.92, 0.02], ["S", 0.06, -3.51, -1.54], ["S", 0.06, -3.51, 1.56], ["S", -3.1, 1.97, -1.53], ["S", -3.1, 1.97, 1.56]], "-1, not settled": [["S", -1.82, -1.05, -1.23], ["S", -0.26, 2.0, -1.43], ["S", 1.6, -1.23, -1.44], ["S", 1.49, -1.17, 1.84], ["S", -0.26, 1.88, 1.85], ["S", -1.9, -1.1, 1.89], ["W", 2.95, -0.21, 0.23], ["W", 1.3, 2.66, 0.23], ["W", -1.86, 2.71, 0.27], ["W", 1.42, -2.97, 0.26], ["W", -3.42, -0.14, 0.31], ["W", -1.83, -2.89, 0.31], ["S", 2.91, 1.68, -1.29], ["S", 2.88, 1.66, 1.77], ["S", -3.39, 1.68, -1.27], ["S", -0.24, -3.79, -1.27]], "-2": [["S", -0.23, 1.9, 1.64], ["S", -0.23, 1.89, -1.67], ["S", 1.53, -1.24, 1.62], ["S", 1.53, -1.24, -1.65], ["S", -1.84, -1.15, 1.55], ["S", -1.84, -1.15, -1.6], ["W", 1.33, 2.61, -0.02], ["W", 2.97, -0.25, -0.02], ["W", -1.8, 2.65, -0.02], ["W", 1.43, -3.01, -0.02], ["W", -3.38, -0.21, -0.02], ["W", -1.8, -2.96, -0.02], ["S", 2.93, 1.62, 1.52], ["S", 2.93, 1.62, -1.55], ["S", -3.36, 1.63, 1.52], ["S", -3.36, 1.64, -1.56]]}}}, "notes": {"on all the methods": ["Charges from +1 to −4 were calculated, in a supercell of 54 atoms whose images lie 9.5 Å apart. There, at one mean-value k-point, away from Γ, VASP relaxed 73 defect structures with PBEsol, and then, with r²SCAN+rVV10, the best at each charge that the defect held. A relaxation stops, often at its first step in the second functional, once it is predicted to gain under 4 meV more in the first or 8 meV in the second (16 after its first step), and that gain is counted. One that runs out of steps may have up to 50 meV left. The size correction (after Kumagai and Oba) uses a static permittivity of 5.4 to 13.3 by axis. That correction takes the crystal as uniform, and served for the search's comparisons of sites, structures and spins in PBEsol and r²SCAN+rVV10, and for relaxation energies. For the formation energies and levels it was then replaced, in each functional and supercell, by a like correction for a Gaussian charge in a stack of dielectric slabs, one for each layer, with 0.8 Å of vacuum between them and the same overall permittivities. That includes a dipole across the nearest gap between layers, whose size was matched to the far atoms' potentials. None of the tests against measurements used the slabs. Of the structures in PBEsol, 36 began from random distortions, at charges of +1, 0, −1, −2 and −3. Where PBEsol left other forms near the best there, the lowest few were relaxed in r²SCAN+rVV10 too. That stage found no clearly lower state that is counted.", "Only the nearest neighbours are listed, so longer bonds may be left out.", "Every value leaves out spin–orbit coupling, which in r²SCAN+rVV10 narrows the host's gap by 0.05 eV (4%).", "The host was relaxed with its symmetry kept. On a coarser k-mesh that both codes took, VASP's gap with the supercell's PAW files differs from our DFT code's in HSE06 by +0.033 eV (+2.1%), and in DD-RSH-CAM by +0.042 eV (+2.6%). The conduction-band bottom is set by our DFT code's gap, so depths below it from VASP's cells would change by as much against VASP's own.", "DD-RSH-CAM's share of exact exchange comes from the electronic permittivity in r²SCAN, and wasn't made self-consistent. Fitted to the screening in the random-phase approximation on r²SCAN's bands, its inverse range is 1.40 Å⁻¹.", "The search can still miss a lower structure. In 91 settled defects of a random sample, twelve further random starting structures at each charge that they held lowered the least energy at some Fermi level by over 0.1 eV in 11, in r²SCAN's first supercell. The median of those falls was 0.4 eV (17% of the gap), and the largest 1.9 eV. Counting unstable charges too, 27 of 424 states fell by over 0.1 eV. This record's values include no such further random structures.", "To scale any error here, 0.1 eV is 6.3% of this crystal's gap in HSE06. The tests and other runs of ours that the methods' notes cite mostly used earlier builds of the programs."], "on r²SCAN+rVV10": ["Aligned by the mean electrostatic potential, HSE06's valence-band top lies 0.25 eV below r²SCAN+rVV10's, and its conduction-band bottom 0.19 eV above r²SCAN+rVV10's, whose gap is 1.15 eV with the supercell's settings. Unless it is said below, a deep level stays put while those edges move, so its depth changes by that edge's shift.", "With r²SCAN+rVV10, VASP also relaxed the states that are stable or nearly so in a larger supercell, of 114 atoms whose images lie 13.8 Å apart, and corrected them likewise. That changed their energies by −0.14 eV at +1, +0.01 eV at 0, −0.03 eV at −1, −0.13 eV at −2 and −0.31 eV at −3. In that cell they and the perfect crystal were last relaxed with four k-points in place of one, which by itself changed their energies by up to 0.02 eV. The results include those changes, while the structures and the relaxation that follows a capture are the first cell's. Any other charge takes the change of the nearest one that was repeated. Counting from the valence-band top, the first cell alone gave (+1/0) at 0.07 eV; (0/−1) at 0.57 eV; (−1/−2) at 1.20 eV. A still larger cell might move (+1/0) and (−1/−2) by up to as much again, either way.", "At a charge of −2, with one unpaired electron and 61% of the atoms' spin on four W, it has 6 S at 2.52 to 2.69 Å and 2 W at 2.93 to 2.98 Å, where W had 6 S at 2.41 Å and 1 W at 3.17 Å, and lies 0.3 Å off the site. At a charge of −1, it has 6 S at 2.43 to 2.89 Å, where W had 6 S at 2.41 Å, and lies 0.3 Å off the site. At a charge of 0, with three unpaired electrons, it has 6 S at 2.46 to 2.67 Å, where W had 6 S at 2.41 Å. At a charge of +1, it has 6 S at 2.39 to 2.80 Å, where W had 6 S at 2.41 Å, and lies 0.4 Å off the site.", "At a charge of −2 the defect can capture a hole from the valence-band top, which frees 1.09 eV. The atoms then move, by 3.1 amu^½ Å in mass-weighted distance, and give 0.04 eV to phonons, so the emission peaks at 1.05 eV. They relax too little within the cell for the phonons' energy to be told from noise, but by a classical estimate the band is 0.11 eV wide at half its height at 300 K. As it came, that energy is 31 meV, for a Huang–Rhys factor of 1.3, which is only for information. The two states' parabolas cross 6.8 eV up, which is the classical barrier to capture without light. Any error in HSE06's gap passes into these energies. This isn't the light of a transition within Ag's own d or f shells, which wasn't calculated. With so little relaxation the barrier can't be told from noise either. In our tests of an earlier version of this method in GaN, emission peaks were 0.15 to 0.9 eV too low, or 4 to 26% of its gap.", "Each layer's mean position in its plane was held, since in a supercell one defect can make whole layers slide, as it couldn't in a large crystal. Where Ag has a partly filled d or f shell, its levels are less sure, since r²SCAN misplaces such a shell. The spin isn't settled, since in the first supercell, with two unpaired electrons the charge of +1 lies only about 0.01 eV higher than with none; and with one unpaired electron the charge of 0 lies only about 0.01 eV higher than with three; and with two unpaired electrons the charge of −1 lies only about 0.13 eV higher than with none. No sure result came of the search for a distortion that traps a hole at a charge of −3, so a lower state at a charge of −2 may have been missed.", "These further numbers aren't settled. At a charge of −2 the search for a trapped hole found one that is bound by 1.06 eV, but its level reached the gap's other edge, where this method can't follow it. The distortion that traps the hole costs 0.28 eV, so that its light would peak at 0.24 eV.", "At a charge of −4, where it isn't stable, the last carriers may be the band's own, which only so small a cell holds near the defect. The size correction reaches 2.0 eV in the first supercell, so the energy at a charge of −4 is less sure. The level (+1/0) lies inside r²SCAN's own valence band, and would leave the gap if it moved with that edge to HSE06's.", "The chemical potentials rest on energies at 0 K in r²SCAN+rVV10, by our DFT code, of the elements, the host and any competing phases, each relaxed within its symmetry and searched for lower magnetic states in small cells. Those phases were picked from lists of known and predicted crystals by earlier calculations and learned potentials' estimates, so one may have been missed. Unmeasured cells that seem to be only the host with a little of the guest weren't counted.", "The formation energy depends only on the difference between the two chemical potentials, and other pairs may give the same.", "The potentials depend on a compound of which our lists have no measured structure. If it isn't really so stable, the defect would usually cost less."], "on HSE06": ["Our DFT code then relaxed the perfect cell and twelve of the defect's structures in HSE06, on the same lattice but without dispersion forces. The perfect cell's atoms moved by up to 0.01 Å, which gained 0.04 eV, and the defect's structures were given the same moves beforehand. The valence-band top and the gap of 1.59 eV are HSE06's by our DFT code for the crystal's own cell, whose atoms were relaxed likewise, but on a k-mesh and with its symmetry kept. That widened the gap by 0.01 eV.", "At each structure's end our DFT code searched for a lower electronic state, with the net spin free. The atoms were held in that search, so it can miss a state that is lower only once they have moved. For the states that count it found none more than 0.03 eV lower.", "With r²SCAN+rVV10, VASP also relaxed the states that are stable or nearly so in a larger supercell, of 114 atoms whose images lie 13.8 Å apart, and corrected them likewise. That changed their energies by −0.14 eV at +1, +0.01 eV at 0, −0.03 eV at −1, −0.13 eV at −2 and −0.31 eV at −3. In that cell they and the perfect crystal were last relaxed with four k-points in place of one, which by itself changed their energies by up to 0.02 eV. HSE06 wasn't run in that cell, and its energies at those charges are given the same changes. A still larger cell might move a level by up to as much again, either way. Any other charge takes the change of the nearest one that was repeated.", "As the Fermi level rises through the gap, the defect's charge goes from +1 to 0, then −1, then −2, then −3. (+1/0) lies 0.12 eV above the valence-band top and 1.47 eV below the conduction-band bottom. (0/−1) lies 0.39 eV above the valence-band top and 1.20 eV below the conduction-band bottom. (−1/−2) lies 0.98 eV above the valence-band top and 0.61 eV below the conduction-band bottom. (−2/−3) lies 1.54 eV above the valence-band top and 0.05 eV below the conduction-band bottom.", "Counting from the valence-band top, the study from r²SCAN+rVV10's energies, in HSE06's gap of 1.58 eV on r²SCAN's structure, has (+1/0) at 0.22 eV; (0/−1) at 0.53 eV; (−1/−2) at 1.09 eV.", "At a charge of −3, it has 6 S at 2.50 to 2.74 Å and 2 W at 2.93 Å, where W had 6 S at 2.40 Å, and lies 0.3 Å off the site. At a charge of −2, with one unpaired electron and 47% of the atoms' spin on three W, it has 6 S at 2.52 to 2.70 Å and 2 W at 2.95 to 2.99 Å, where W had 6 S at 2.40 Å and 1 W at 3.17 Å, and lies 0.3 Å off the site. At a charge of −1, it has 6 S at 2.44 to 2.89 Å and 1 W at 2.98 Å, where W had 6 S at 2.40 Å and 1 W at 3.17 Å, and lies 0.3 Å off the site. At a charge of 0, with three unpaired electrons, it has 6 S at 2.46 to 2.67 Å, where W had 6 S at 2.40 Å. At a charge of +1, it has 6 S at 2.39 to 2.81 Å, where W had 6 S at 2.40 Å, and lies 0.4 Å off the site.", "The defect's own relaxation in HSE06 gained 0.01 eV at +1, 0.01 eV at 0, 0.01 eV at −1, 0.01 eV at −2, 0.02 eV at −3 and 0.07 eV at −4.", "At a charge of −2 the defect can capture a hole from the valence-band top, which frees 0.98 eV. The atoms then move, by 3.1 amu^½ Å in mass-weighted distance, and give 0.04 eV to phonons, so the emission peaks at 0.93 eV. They relax too little within the cell for the phonons' energy to be told from noise, but by a classical estimate the band is 0.11 eV wide at half its height at 300 K. As it came, that energy is 33 meV, for a Huang–Rhys factor of 1.4, which is only for information. The two states' parabolas cross 4.9 eV up, which is the classical barrier to capture without light. Any error in HSE06's gap passes into these energies. This isn't the light of a transition within Ag's own d or f shells, which wasn't calculated. With so little relaxation the barrier can't be told from noise either. This hybrid's light, as it's calculated here, wasn't checked against measurement.", "Each layer's mean position in its plane was held, since in a supercell one defect can make whole layers slide, as it couldn't in a large crystal. Where Ag has a partly filled d or f shell, its levels are less sure, since its starting structures and spins come from semilocal functionals, and a hybrid too can misplace such a shell. That near the conduction-band bottom, and at so high a charge, (−2/−3) may not lie in the gap at all, given the error of the correction for the cell's size. No sure result came of the search for a distortion that traps a hole at a charge of −3, so a lower state at a charge of −2 may have been missed."], "on DD-RSH-CAM": ["Our DFT code then relaxed the perfect cell and twelve of the defect's structures in DD-RSH-CAM, on the same lattice but without dispersion forces. The perfect cell's atoms moved by up to 0.01 Å, which gained 0.03 eV, and the defect's structures were given the same moves beforehand. The valence-band top and the gap of 1.62 eV are DD-RSH-CAM's by our DFT code for the crystal's own cell, whose atoms were relaxed likewise, but on a k-mesh and with its symmetry kept. That widened the gap by 0.01 eV. DD-RSH-CAM's share of exact exchange falls from 100% at short range to 9% at long range, which is the inverse of the crystal's electronic permittivity, and is half way between at 0.3 Å. Where a band edge is made of d levels whose shell isn't full, DD-RSH-CAM's gap can be far too wide: by 1 to 3 eV in the monoxides from MnO to NiO (Liu et al., 2020, J. Phys.: Condens. Matter 32, 015502). In our tests it is 0.7 eV too wide in TiO₂, whose shell is empty, and in LiCoO₂, whose cobalt has no moment, it is 6.5 eV where HSE06 gives 4.2.", "At each structure's end our DFT code searched for a lower electronic state, with the net spin free. The atoms were held in that search, so it can miss a state that is lower only once they have moved. For the states that count it found none more than 0.03 eV lower.", "With r²SCAN+rVV10, VASP also relaxed the states that are stable or nearly so in a larger supercell, of 114 atoms whose images lie 13.8 Å apart, and corrected them likewise. That changed their energies by −0.14 eV at +1, +0.01 eV at 0, −0.03 eV at −1, −0.13 eV at −2 and −0.31 eV at −3. In that cell they and the perfect crystal were last relaxed with four k-points in place of one, which by itself changed their energies by up to 0.02 eV. DD-RSH-CAM wasn't run in that cell, and its energies at those charges are given the same changes. A still larger cell might move a level by up to as much again, either way. Any other charge takes the change of the nearest one that was repeated.", "As the Fermi level rises through the gap, the defect's charge goes from +1 to 0, then −1, then −2, then −3. (+1/0) lies 0.15 eV above the valence-band top and 1.47 eV below the conduction-band bottom. (0/−1) lies 0.44 eV above the valence-band top and 1.18 eV below the conduction-band bottom. (−1/−2) lies 0.99 eV above the valence-band top and 0.63 eV below the conduction-band bottom. (−2/−3) lies 1.55 eV above the valence-band top and 0.07 eV below the conduction-band bottom.", "Counting from the valence-band top, the study from r²SCAN+rVV10's energies, in HSE06's gap of 1.6 eV, has (+1/0) at 0.22 eV; (0/−1) at 0.53 eV; (−1/−2) at 1.09 eV. That puts (+1/0) 1.36 eV, (0/−1) 1.05 eV and (−1/−2) 0.49 eV below HSE06's conduction-band bottom.", "At a charge of −3, it has 6 S at 2.51 to 2.74 Å and 2 W at 2.92 to 2.95 Å, where W had 6 S at 2.40 Å, and lies 0.3 Å off the site. At a charge of −2, with one unpaired electron and 56% of the atoms' spin on four W, it has 6 S at 2.53 to 2.70 Å and 2 W at 2.95 to 2.99 Å, where W had 6 S at 2.40 Å and 1 W at 3.17 Å, and lies 0.3 Å off the site. At a charge of −1, it has 6 S at 2.45 to 2.88 Å and 2 W at 2.98 Å, where W had 6 S at 2.40 Å and 2 W at 3.17 Å, and lies 0.3 Å off the site. At a charge of 0, with three unpaired electrons, it has 6 S at 2.46 to 2.67 Å, where W had 6 S at 2.40 Å. At a charge of +1, it has 6 S at 2.40 to 2.81 Å, where W had 6 S at 2.40 Å, and lies 0.4 Å off the site.", "The defect's own relaxation in DD-RSH-CAM gained 0.02 eV at +1, 0.01 eV at 0, 0.02 eV at −1, 0.02 eV at −2, 0.03 eV at −3 and 0.02 eV at −4.", "At a charge of −2 the defect can capture a hole from the valence-band top, which frees 0.99 eV. The atoms then move, by 3.1 amu^½ Å in mass-weighted distance, and give 0.03 eV to phonons, so the emission peaks at 0.96 eV. They relax too little within the cell for the phonons' energy to be told from noise, but by a classical estimate the band is 0.10 eV wide at half its height at 300 K. As it came, that energy is 39 meV, for a Huang–Rhys factor of 0.8, which is only for information. The two states' parabolas cross 7.1 eV up, which is the classical barrier to capture without light. Any error in DD-RSH-CAM's gap passes into these energies. This isn't the light of a transition within Ag's own d or f shells, which wasn't calculated. With so little relaxation the barrier can't be told from noise either. This hybrid's light, as it's calculated here, wasn't checked against measurement.", "Each layer's mean position in its plane was held, since in a supercell one defect can make whole layers slide, as it couldn't in a large crystal. Where Ag has a partly filled d or f shell, its levels are less sure, since its starting structures and spins come from semilocal functionals, and a hybrid too can misplace such a shell. That near the conduction-band bottom, and at so high a charge, (−2/−3) may not lie in the gap at all, given the error of the correction for the cell's size. No sure result came of the search for a distortion that traps a hole at a charge of −3, so a lower state at a charge of −2 may have been missed."]}, "run_times": ["HSE06 single point, with a search for lower states, in our DFT code (54 atoms): 169 s on 8 vCPUs (AMD EPYC).", "HSE06 relaxation, with a search for lower states, in our DFT code (54 atoms): 97 s on 8 vCPUs (AMD EPYC).", "HSE06 band edges of the host in our DFT code (6 atoms): 5 s on 16 vCPUs (AMD EPYC).", "HSE06 relaxation of the host's own cell in our DFT code (6 atoms): 15 s on 8 vCPUs (AMD EPYC).", "HSE06 band edges of the host in our DFT code (6 atoms): 19 s on 8 vCPUs (AMD EPYC).", "HSE06 relaxation, with a search for lower states, in our DFT code, 12 runs (54 atoms): 21 to 45 s each on one H200.", "DD-RSH-CAM single point, with a search for lower states, in our DFT code (54 atoms): 373 s on 8 vCPUs (AMD EPYC).", "DD-RSH-CAM relaxation, with a search for lower states, in our DFT code, 2 runs (54 atoms): 121 to 2,442 s each on 8 vCPUs (AMD EPYC, Intel Xeon).", "DD-RSH-CAM band edges of the host in our DFT code (6 atoms): 8 s on 16 vCPUs (AMD EPYC).", "DD-RSH-CAM relaxation of the host's own cell in our DFT code (6 atoms): 13 s on 8 vCPUs (AMD EPYC).", "DD-RSH-CAM band edges of the host in our DFT code (6 atoms): 12 s on 8 vCPUs (AMD EPYC).", "DD-RSH-CAM relaxation, with a search for lower states, in our DFT code, 12 runs (54 atoms): 28 to 64 s each on one H200.", "HSE06 single point, with a search for lower states, in our DFT code (54 atoms): 14 s on one H100.", "HSE06 relaxation, with a search for lower states, in our DFT code (54 atoms): 29 s on one H100.", "DD-RSH-CAM single point, with a search for lower states, in our DFT code (54 atoms): 12 s on one H200.", "HSE06 single point of a reference in our DFT code, 2 runs (1 atoms): 9 to 14 s each on 8 vCPUs (AMD EPYC).", "r²SCAN+rVV10 single point, with a search for lower states, in our DFT code, 5 runs (54 atoms): 77 to 332 s each on 8 vCPUs (Intel Xeon).", "r²SCAN+rVV10 single point of a reference in our DFT code, 2 runs (1 atoms): 4 to 7 s each on 8 vCPUs (AMD EPYC, Intel Xeon).", "G₀W₀ of the host in our DFT code (6 atoms): 23 s on 16 vCPUs (Intel Xeon).", "G₀W₀ of a doped supercell in our DFT code (54 atoms): 72 s on 16 vCPUs (Intel Xeon)."]}